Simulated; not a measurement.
{"formula": "MnZn3", "space_group": "Pm-3m", "property": "surface energy and work function", "of": {"face": "(1 1 0)", "termination": "half a plane of MnZn, with 2 Zn at 1.34 Å beneath it as cut"}, "method": {"name": "r²SCAN on a slab", "program": "dft", "known_error": "In our r²SCAN tests on four faces of Fe and Ni, work functions were 0.25 to 1.0 eV too low, and Fe's mean surface energy matched measurement; other magnets' are untested."}, "notes": ["The slab was started in the crystal's magnetic order, and no other was tried at the face.", "The surface stress is rough: in our test on one face of a metal, it went from 0.8 to 1.9 N/m with the mesh and the thickness.", "The moments are sizes, for each element's outermost atoms, however deep those lie. Each is within a sphere whose radius is about 0.4 of its atom's shortest bond, so a change in that bond at the face changes the value by that alone.", "The cut leaves half of one plane on each side, and a face that ends in a whole plane can have very different values.", "The cut breaks 29.2 Mn–Zn (2.69 to 2.70 Å) and 29.2 Zn–Zn (2.69 to 2.70 Å) bonds per nm², for the two new faces together.", "The slab is bare and stoichiometric. A learned potential (PET-OMat) chose its cut and starting positions, from which r²SCAN relaxed it. A reconstruction may have been missed, and no other thickness was tried.", "The remaining notes are on the crystal's structure and ground state.", "r²SCAN can give a metal moments that are too large, or that the real one lacks, and can choose the wrong order."], "caution": "The crystal's structure or ground state is in some doubt; see the notes after the results.", "values": {"surface_energy_J_per_m2": 1.38, "work_function_eV": 4.3, "tensile_surface_stress_averaged_over_directions_N_per_m": 1.7, "outer_atoms_move_out_from_slab_middle_A": {"Mn": 0.0, "Zn": -0.06}, "moment_within_spheres_of_topmost_atoms_μB": {"Mn": 4.17}, "their_moment_within_spheres_in_the_crystal_μB": {"Mn": 3.55}}, "structure": {"cell": {"a": 3.809}, "sites": [["Mn", "1a", 0, 0, 0], ["Zn", "3c", 0, 0.5, 0.5]], "relaxed_in": "r²SCAN", "starting_structure": "a measured one from the Crystallography Open Database", "slab": {"atoms": 32, "thickness_A": 10.8, "surface_cell": {"a": 5.38, "b": 7.65, "gamma": 90.0}}}, "ground_state": {"method": "r²SCAN", "program": "dft", "energy_above_hull_meV_per_atom": 0, "magnetic_order": "antiferromagnetic"}, "notes_on_the_results": {"notes": ["Another cut of this face gives 1.39 J/m², as the mean of its two sides.", "Another cut of this face gives 1.29 J/m².", "The remaining notes are on the crystal's structure and ground state.", "In its magnetic order, a distortion strains the crystal by up to 0.4%, which is averaged out in the structure that is given."]}, "run_times": {"this_property": ["The learned potential PET-OMat, first guess at the structure, which DFT may not use (8 atoms): 8 s on 4 vCPUs (Intel Xeon).", "The learned potential PET-OMat, screening and relaxations of candidate slabs, 3 runs (at most 96 atoms): from 22 s (1 face) to 1.7 min (8 faces) on 16 vCPUs, summing to 2.8 min.", "r²SCAN relaxation in a fixed cell, 5 runs (spin-polarised, cell with vacuum): from 22 s (24 atoms, 49 k-points, 4 steps) to 78 s (32 atoms, 35 k-points, 5 steps) on 16 vCPUs (AMD EPYC), summing to 4.0 min.", "r²SCAN single point, 9 runs (spin-polarised): from 11 s (8 atoms, 2,057 k-points) to 94 s (32 atoms, 88 k-points, cell with vacuum) on 16 vCPUs (AMD EPYC), summing to 6.2 min.", "Together these used 3.5 vCPU-hours.", "These runs were for 5 cuts of its faces together."]}}